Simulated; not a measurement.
{"formula": "TaNi7Pt4", "space_group": "P-1", "property": "plasma frequency and Fermi velocity", "method": {"name": "r²SCAN", "program": "The DFT code and BoltzTraP2 26.3.1", "known_error": "In our tests on 28 metals, its plasma frequencies missed the measured ones by 13% in the median and were mostly too high, most of all in the magnets Fe and FeSn, at 1.7 and 2.6 times the measured."}, "notes": ["BoltzTraP2 interpolated the bands from 5776 irreducible k-points. The sums over the Fermi surface are at 300 K, without spin–orbit coupling. The plasma frequency is Drude's, unscreened. All electrons are taken to have one mean free path λ, which isn't calculated. Correlations that make electrons heavier are left out.", "These are the figures of the magnetic order that is given, and can change much with that order.", "The remaining notes are on the crystal's structure and ground state.", "r²SCAN can give a metal moments that are too large, or that the real one lacks, and can choose the wrong order."], "structure": {"cell": {"a": 5.236, "b": 5.833, "c": 5.878, "alpha": 73.19, "beta": 78.44, "gamma": 63.99}, "sites": [["Ta", "1a", 0, 0, 0], ["Ni", "1d", 0.5, 0, 0], ["Ni", "2i", 0.0936, 0.1619, 0.3264], ["Ni", "2i", 0.2573, 0.4982, 0.0017], ["Ni", "2i", 0.3363, 0.6751, 0.3195], ["Pt", "2i", 0.1593, 0.3462, 0.6822], ["Pt", "2i", 0.4133, 0.8226, 0.6692]], "relaxed_in": "r²SCAN", "starting_structure": "a calculated one from the Alexandria database"}, "values": {"plasma_frequency_eV": 3.81, "rms_fermi_velocity_1e5_m_per_s": 2.92, "resistivity_times_mean_free_path_1e-16_ohm_m2": 11.9, "lowest_plasma_frequency_eV": 3.35, "highest_plasma_frequency_eV": 4.16, "resistivity_times_mean_free_path_along_best_axis_1e-16_ohm_m2": 10.2, "resistivity_times_mean_free_path_along_worst_axis_1e-16_ohm_m2": 14.4, "spin_polarisation_of_current_percent": 22}, "ground_state": {"method": "r²SCAN", "program": "dft", "energy_above_hull_meV_per_atom": 76, "magnetic_order": "ferromagnetic"}, "notes_on_the_results": {"notes": ["The plasma frequency is 4.16 eV at 14° from [1−11], 3.88 at 5° from [110] and 3.35 at 22° from [1−1−1], with a root mean square of 3.81.", "The resistivity times λ is 10.2 × 10⁻¹⁶ Ω m² at 16° from [1−11], 11.7 at 5° from [110] and 14.4 at 20° from [1−1−1], with a harmonic mean of 11.9.", "The mean plasma frequency is 2.98 eV for the majority spin and 2.38 eV for the minority spin, which add in squares. In these sums the two spins have 0.19 and 0.64 states per eV and atom, with root-mean-square velocities of 4.77 and 2.08 × 10⁵ m/s. With one relaxation time, the current's spin polarisation is 22%, in favour of the majority spin."]}, "run_times": {"this_property": ["r²SCAN single point with band energies, 28 runs (12 atoms, 648 k-points, spin-polarised): from 57 s to 3.9 min (both of those: bands at 361 k-points) on 16 vCPUs, summing to 57 min.", "BoltzTraP2, band interpolation and Boltzmann transport, 3 runs (12 atoms): from 6 s (19 bands, 253 irreducible k-points) to 22 s (20 bands, 2,082 irreducible k-points) on 4 vCPUs (AMD EPYC), summing to 37 s.", "BoltzTraP2, band interpolation and Boltzmann transport (12 atoms, 20 bands, 5,776 irreducible k-points): 98 s on 32 vCPUs (AMD EPYC).", "Together these used 16 vCPU-hours."]}}